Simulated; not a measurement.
{"formula": "ZnGeN2", "space_group": "Pna2_1", "property": "the band gap in LAK, TASK, mTASK or HLE17, semilocal stand-ins for a hybrid", "method": {"name": "a meta-GGA made for gaps, starting from the crystal as relaxed in r²SCAN", "program": "VASP 6.6.1", "settings": {"functional": "mTASK"}, "run_in": "mTASK", "in_general": "Each meta-GGA is self-consistent on the ground state's structure and magnetic order, without spin–orbit coupling. In our tests against measured gaps, mean errors for s–p semiconductors and wide-gap insulators were: TASK +0.1 and −0.5 eV, mTASK +0.4 and +0.5, LAK −0.2 and −2.4, HLE17 −0.3 and −1.7, and r²SCAN −0.6 and −2.5. All were low for oxides with empty d shells, and TASK averaged −0.7 in oxides and fluorides. VASP gives the levels, and our own scripts find the band edges. Any check in GPAW calls Libxc through a wrapper of our own for LAK and HLE17, and makes some of its PAW files afresh."}, "values": {"band_gap_in_mTASK_in_eV": 2.74, "excess_of_the_least_direct_gap_over_the_band_gap_in_mTASK_in_eV": 0}, "structure": {"cell": {"a": 5.447, "b": 6.425, "c": 5.188}, "sites": [["Zn", "4a", 0.0837, 0.1246, 0], ["Ge", "4a", 0.0767, 0.6254, 0.0008], ["N", "4a", 0.0661, 0.61, 0.3595], ["N", "4a", 0.0979, 0.1403, 0.3929]], "relaxed_in": "r²SCAN", "starting_structure": "a measured one from the Crystallography Open Database"}, "notes_on_the_results": {"notes": ["Band gap in mTASK, by VASP, on the structure that r²SCAN gave: 2.74 eV, direct, at Γ.", "Band gap in r²SCAN itself, by our DFT code in the ground state: 2.30 eV, direct, at Γ."]}, "run_times": {"this_calculation": ["VASP, mTASK ground state and band-edge search (16 atoms, 54 k-points): 3.8 min on 16 vCPUs (AMD EPYC)."]}}